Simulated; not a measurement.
{"formula": "CeCoGa5", "space_group": "P4/mmm", "property": "Bader charges", "method": {"name": "r²SCAN, with Bader's analysis of the density", "program": "our DFT code", "known_error": "In our tests on over 100 crystals, our DFT code's and VASP's mean charges of an element differed by 0.01 e in the median, and by about 0.3 e at most, in perchlorates, where our DFT code's match a calculation with all the electrons."}, "notes": ["Sites are numbered by element in the order of the structure's list, and are given only where an element's atoms differ by 0.05 e or more.", "A Bader charge is not an oxidation state: in a salt it's usually smaller, and in an alloy it also counts how the atoms share the space.", "Our own script averages the atoms' charges, and gives any maximum of the density on a bond between two like atoms of a non-metal or metalloid to those atoms.", "Electrons between the atoms, as in an electride, count as an atom's unless the density has a maximum there.", "The remaining notes are on the crystal's structure and ground state.", "r²SCAN leaves the 4f electron of trivalent Ce at the Fermi level, which can make an insulator a metal. A partly filled 4f shell has several states in r²SCAN, and a calculation can end in one that is up to 0.1 eV per atom above the lowest. r²SCAN puts the magnetic metals Cr, Fe and Co too low in energy beside many of their compounds, so one that has been made can seem unstable, most of all where that element is among its competing phases.", "r²SCAN can give a metal moments that are too large, or that the real one lacks, and can choose the wrong order."], "structure": {"cell": {"a": 4.254, "c": 6.833}, "sites": [["Ce", "1a", 0, 0, 0], ["Co", "1b", 0, 0, 0.5], ["Ga", "1c", 0.5, 0.5, 0], ["Ga", "4i", 0, 0.5, 0.3146]], "relaxed_in": "r²SCAN", "starting_structure": "a calculated one from the Alexandria database"}, "values": {"mean_charges_e": {"Ce": 1.21, "Co": -0.54, "Ga": -0.13}, "charges_of_unlike_sites_e": {"Ga1": -0.42, "Ga2": -0.06}, "mean_basin_volumes_Å3": {"Ce": 19.4, "Co": 14.3, "Ga": 18.0}}, "ground_state": {"method": "r²SCAN", "program": "our DFT code", "energy_above_hull_meV_per_atom": 7, "magnetic_order": "antiferromagnetic"}, "run_times": {"this_property": ["Our DFT code, r²SCAN single point with Bader charges (14 atoms, 320 k-points, spin-polarised): 84 s on 16 vCPUs (Intel Xeon)."]}}